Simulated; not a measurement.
{"formula": "AgMgAsO4", "space_group": "I-4", "property": "point defect", "of": {"defect": "Er on Ag's site"}, "method": {"name": "HSE06 supercell at one k-point, with the atoms held where r²SCAN left them after a search in PBEsol, and corrected for its size, with the 4f electrons of Er held in the core, as many as Er³⁺ has", "program": "VASP 6.6.1, with our DFT code for the band gap and the permittivities, and pydefect 0.10.1 for the correction", "known_error": "This sort of defect wasn't checked systematically, but donors' levels deeper than 0.1 eV were 0.3 eV from measured ones on average, and anion vacancies' 0.5 eV; any level at which the 4f shell of Er gains or loses an electron is missing, and so is any charge that needs one."}, "notes": ["Charges from +2 to 0 were calculated, in a supercell of 56 atoms whose images lie 10.5 Å apart. There, at one mean-value k-point, away from Γ, VASP relaxed twelve defect structures with PBEsol, and then, with r²SCAN, the best at each charge that the defect held. A relaxation stops, often at its first step in the second functional, once it is predicted to gain under 4 meV more in the first or 8 meV in the second, and that gain is counted. One that runs out of steps may have up to 50 meV left. The size correction (after Kumagai and Oba) uses a static permittivity of 5.5 to 7.8 by axis.", "The remaining notes are on the crystal's structure and ground state.", "r²SCAN puts Cu's and Ag's filled d levels too high, so such a compound's gap is typically 0.8 to 1.5 eV too narrow, and can close."], "caution": "Some of these results are doubtful; see the notes after them.", "structure": {"cell": {"a": 5.25, "c": 7.857}, "sites": [["Ag", "2a", 0, 0, 0], ["Mg", "2b", 0, 0, 0.5], ["As", "2c", 0, 0.5, 0.25], ["O", "8g", 0.1494, 0.2806, 0.3713]], "relaxed_in": "r²SCAN", "starting_structure": "a calculated one from the Alexandria database"}, "values": {"stable_charges": null, "transition_levels": null}, "ground_state": {"method": "r²SCAN", "program": "our DFT code", "energy_above_hull_meV_per_atom": 55, "magnetic_order": "none"}, "notes_on_the_results": {"notes": ["VASP then ran HSE06 on four of the defect's structures and on the perfect cell, with the atoms held. Those are the states that were stable in r²SCAN or might become so, and the hybrid hasn't tested any other charge. The valence-band top is the perfect cell's highest level, moved by r²SCAN's step from its k-point to the true top, and the gap of 3.5 eV is HSE06's by our DFT code.", "Its levels in HSE06 aren't settled, since not every run finished soundly.", "Counting from the valence-band top, the study from r²SCAN's energies, in the same gap, has (+2/+1) at 2.09 eV; (+1/0) unsettled at 2.64 eV. That study's energy at a charge of +1 isn't plain r²SCAN's, whose self-interaction tends to spread a carrier. The trapped electron's energy is taken from its orbital, as calculated in the same structure without that carrier. Not all of that study's levels are settled.", "These further numbers aren't settled. HSE06 has only a state at a charge of +1, and so no level."]}, "run_times": {"this_property": ["Our DFT code, r²SCAN single point (7 atoms, 72 k-points): 6 s on 4 vCPUs (AMD EPYC).", "Our DFT code, HSE06 single point with band energies (7 atoms, 5×5×5 k-mesh, bands at 1 k-point): 24 s on 16 vCPUs (AMD EPYC).", "Our DFT code, r²SCAN single point with band energies (7 atoms, 6×6×6 k-mesh, bands at 4 k-points): 8 s on 4 vCPUs (AMD EPYC).", "Our DFT code, r²SCAN DFPT Γ-point phonons, permittivity and Born charges with their ground state (7 atoms, 5×5×5 k-mesh, further k-points of its own for the field's response): 15 s on 16 vCPUs (AMD EPYC).", "pydefect, finite-size charge corrections, 20 runs: 2 to 3 s each on 4 vCPUs, summing to 41 s.", "Its runs, timed or not, include those on the perfect crystal, and the semilocal search for the defect's structures."]}}